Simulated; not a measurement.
{"formula": "Y3IrO7", "space_group": "P2_1/m", "property": "shifts of the vibrations at Γ with pressure", "method": {"name": "harmonic modes at Γ, from force constants by displacements in r²SCAN, in cells with 2% less and more volume, with the shape and atoms relaxed, in the same magnetic order", "program": "The DFT code, with our own scripts for the modes and their slopes", "known_error": "We haven't tested a magnet's slopes against measurement, but in 14 insulators without moments, half of 62 measured slopes, all under 10 cm⁻¹ per GPa, were met within 0.4."}, "notes": ["A Grüneisen parameter is −d ln ν/d ln V, and a slope is that times the frequency over the bulk modulus, both at zero pressure and 0 K.", "A line whose frequency is imaginary or zero is given no shift.", "In our tests, two codes' Grüneisen parameters differed by up to 0.15 for lines above 170 cm⁻¹, and mostly by up to 0.4 for those from 90 to 150, and none under 90 was compared. For a line near 90 cm⁻¹ that pressure softens fast, they were −5.9 and −4.4.", "Polar modes are taken at their transverse frequencies.", "The cell's angles change too, so the axes' changes needn't add up to the volume's.", "A negative frequency is an imaginary one.", "Wavevectors q are in the reciprocal axes of the conventional cell.", "The values leave out spin–orbit coupling.", "The remaining notes are on the crystal's structure and ground state.", "The magnetic orders were compared without spin–orbit coupling, which is strong on Ir, and can change which is lowest.", "r²SCAN can choose the wrong magnetic order, or give one to a crystal that really has none."], "caution": "Some of these results are doubtful; see the notes after them.", "structure": {"cell": {"a": 6.305, "b": 7.321, "c": 6.462, "beta": 109.96}, "sites": [["Y", "2a", 0, 0, 0], ["Y", "2e", 0.0705, 0.25, 0.5172], ["Y", "2e", 0.5177, 0.25, 0.0634], ["Ir", "2d", 0.5, 0, 0.5], ["O", "2e", 0.1476, 0.25, 0.8774], ["O", "2e", 0.4067, 0.25, 0.3967], ["O", "2e", 0.8949, 0.25, 0.1601], ["O", "4f", 0.1892, 0.5393, 0.4572], ["O", "4f", 0.4221, 0.535, 0.1746]], "relaxed_in": "r²SCAN", "starting_structure": "a guess, made by putting other elements into another crystal's structure, and relaxing or resizing it with learned potentials"}, "values": {"highest_mode_slope_cm-1_per_GPa": null, "highest_mode_gruneisen_parameter": null, "least_gruneisen_parameter_of_modes_from_50_cm-1": null, "modes": [{"frequency_cm-1": -65, "symmetry": "Au", "allowed_in": "infrared", "gruneisen_parameter": null, "slope_cm-1_per_GPa": null, "kinetic_energy_and_motion": "Y 88%"}, {"frequency_cm-1": -47, "symmetry": "Bu", "allowed_in": "infrared", "gruneisen_parameter": null, "slope_cm-1_per_GPa": null, "kinetic_energy_and_motion": "Y 78%, O 16%"}, {"frequency_cm-1": 100, "symmetry": "Bu", "allowed_in": "infrared", "gruneisen_parameter": null, "slope_cm-1_per_GPa": null, "kinetic_energy_and_motion": "Y 64%, Ir 26%"}, {"frequency_cm-1": 112, "symmetry": "Au", "allowed_in": "infrared", "gruneisen_parameter": null, "slope_cm-1_per_GPa": null, "kinetic_energy_and_motion": "Y 61%, Ir 25%"}, {"frequency_cm-1": 118, "symmetry": "Bg", "allowed_in": "Raman", "gruneisen_parameter": null, "slope_cm-1_per_GPa": null, "kinetic_energy_and_motion": "O 85%, Y 15%"}, {"frequency_cm-1": 125, "symmetry": "Ag", "allowed_in": "Raman", "gruneisen_parameter": null, "slope_cm-1_per_GPa": null, "kinetic_energy_and_motion": "Y 82%, O 18%"}, {"frequency_cm-1": 127, "symmetry": "Au", "allowed_in": "infrared", "gruneisen_parameter": null, "slope_cm-1_per_GPa": null, "kinetic_energy_and_motion": "Y 51%, Ir 37%"}, {"frequency_cm-1": 135, "symmetry": "Au", "allowed_in": "infrared", "gruneisen_parameter": null, "slope_cm-1_per_GPa": null, "kinetic_energy_and_motion": "Y 81%"}, {"frequency_cm-1": 137, "symmetry": "Ag", "allowed_in": "Raman", "gruneisen_parameter": null, "slope_cm-1_per_GPa": null, "kinetic_energy_and_motion": "O 81%, Y 19%"}, {"frequency_cm-1": 138, "symmetry": "Au", "allowed_in": "infrared", "gruneisen_parameter": null, "slope_cm-1_per_GPa": null, "kinetic_energy_and_motion": "Ir 58%, Y 22%, O 20%"}, {"frequency_cm-1": 146, "symmetry": "Bu", "allowed_in": "infrared", "gruneisen_parameter": null, "slope_cm-1_per_GPa": null, "kinetic_energy_and_motion": "Y 69%, O 19%"}, {"frequency_cm-1": 163, "symmetry": "Au", "allowed_in": "infrared", "gruneisen_parameter": null, "slope_cm-1_per_GPa": null, "kinetic_energy_and_motion": "Ir 44%, Y 43%"}, {"frequency_cm-1": 164, "symmetry": "Bu", "allowed_in": "infrared", "gruneisen_parameter": null, "slope_cm-1_per_GPa": null, "kinetic_energy_and_motion": "Y 65%, Ir 24%"}, {"frequency_cm-1": 168, "symmetry": "Ag", "allowed_in": "Raman", "gruneisen_parameter": null, "slope_cm-1_per_GPa": null, "kinetic_energy_and_motion": "Y 96%"}, {"frequency_cm-1": 170, "symmetry": "Au", "allowed_in": "infrared", "gruneisen_parameter": null, "slope_cm-1_per_GPa": null, "kinetic_energy_and_motion": "Y 67%, Ir 28%"}, {"frequency_cm-1": 178, "symmetry": "Ag", "allowed_in": "Raman", "gruneisen_parameter": null, "slope_cm-1_per_GPa": null, "kinetic_energy_and_motion": "Y 91%"}, {"frequency_cm-1": 209, "symmetry": "Bu", "allowed_in": "infrared", "gruneisen_parameter": null, "slope_cm-1_per_GPa": null, "kinetic_energy_and_motion": "Y 59%, O 34%"}, {"frequency_cm-1": 213, "symmetry": "Bg", "allowed_in": "Raman", "gruneisen_parameter": null, "slope_cm-1_per_GPa": null, "kinetic_energy_and_motion": "Y 83%, O 17%"}, {"frequency_cm-1": 217, "symmetry": "Bu", "allowed_in": "infrared", "gruneisen_parameter": null, "slope_cm-1_per_GPa": null, "kinetic_energy_and_motion": "Ir 81%"}, {"frequency_cm-1": 225, "symmetry": "Au", "allowed_in": "infrared", "gruneisen_parameter": null, "slope_cm-1_per_GPa": null, "kinetic_energy_and_motion": "O 79%"}, {"frequency_cm-1": 226, "symmetry": "Bg", "allowed_in": "Raman", "gruneisen_parameter": null, "slope_cm-1_per_GPa": null, "kinetic_energy_and_motion": "Y 87%"}, {"frequency_cm-1": 233, "symmetry": "Bu", "allowed_in": "infrared", "gruneisen_parameter": null, "slope_cm-1_per_GPa": null, "kinetic_energy_and_motion": "Y 63%, O 23%"}, {"frequency_cm-1": 235, "symmetry": "Ag", "allowed_in": "Raman", "gruneisen_parameter": null, "slope_cm-1_per_GPa": null, "kinetic_energy_and_motion": "Y 78%, O 22%"}, {"frequency_cm-1": 243, "symmetry": "Bu", "allowed_in": "infrared", "gruneisen_parameter": null, "slope_cm-1_per_GPa": null, "kinetic_energy_and_motion": "Y 90%"}, {"frequency_cm-1": 246, "symmetry": "Ag", "allowed_in": "Raman", "gruneisen_parameter": null, "slope_cm-1_per_GPa": null, "kinetic_energy_and_motion": "O 96%"}, {"frequency_cm-1": 285, "symmetry": "Au", "allowed_in": "infrared", "gruneisen_parameter": null, "slope_cm-1_per_GPa": null, "kinetic_energy_and_motion": "O 85%"}, {"frequency_cm-1": 306, "symmetry": "Ag", "allowed_in": "Raman", "gruneisen_parameter": null, "slope_cm-1_per_GPa": null, "kinetic_energy_and_motion": "O 98%"}, {"frequency_cm-1": 308, "symmetry": "Bg", "allowed_in": "Raman", "gruneisen_parameter": null, "slope_cm-1_per_GPa": null, "kinetic_energy_and_motion": "O 94%"}, {"frequency_cm-1": 309, "symmetry": "Bu", "allowed_in": "infrared", "gruneisen_parameter": null, "slope_cm-1_per_GPa": null, "kinetic_energy_and_motion": "O 63%, Y 25%"}, {"frequency_cm-1": 317, "symmetry": "Bu", "allowed_in": "infrared", "gruneisen_parameter": null, "slope_cm-1_per_GPa": null, "kinetic_energy_and_motion": "O 83%, Y 16%"}, {"frequency_cm-1": 326, "symmetry": "Au", "allowed_in": "infrared", "gruneisen_parameter": null, "slope_cm-1_per_GPa": null, "kinetic_energy_and_motion": "O 77%, Ir 18%"}, {"frequency_cm-1": 331, "symmetry": "Bu", "allowed_in": "infrared", "gruneisen_parameter": null, "slope_cm-1_per_GPa": null, "kinetic_energy_and_motion": "O 58%, Y 41%"}, {"frequency_cm-1": 333, "symmetry": "Bg", "allowed_in": "Raman", "gruneisen_parameter": null, "slope_cm-1_per_GPa": null, "kinetic_energy_and_motion": "O 98%"}, {"frequency_cm-1": 350, "symmetry": "Au", "allowed_in": "infrared", "gruneisen_parameter": null, "slope_cm-1_per_GPa": null, "kinetic_energy_and_motion": "O 90%"}, {"frequency_cm-1": 353, "symmetry": "Ag", "allowed_in": "Raman", "gruneisen_parameter": null, "slope_cm-1_per_GPa": null, "kinetic_energy_and_motion": "O 84%, Y 16%"}, {"frequency_cm-1": 362, "symmetry": "Ag", "allowed_in": "Raman", "gruneisen_parameter": null, "slope_cm-1_per_GPa": null, "kinetic_energy_and_motion": "O 98%"}, {"frequency_cm-1": 373, "symmetry": "Bg", "allowed_in": "Raman", "gruneisen_parameter": null, "slope_cm-1_per_GPa": null, "kinetic_energy_and_motion": "O 99%"}, {"frequency_cm-1": 375, "symmetry": "Bu", "allowed_in": "infrared", "gruneisen_parameter": null, "slope_cm-1_per_GPa": null, "kinetic_energy_and_motion": "O 83%"}, {"frequency_cm-1": 379, "symmetry": "Bg", "allowed_in": "Raman", "gruneisen_parameter": null, "slope_cm-1_per_GPa": null, "kinetic_energy_and_motion": "O 99%"}, {"frequency_cm-1": 382, "symmetry": "Au", "allowed_in": "infrared", "gruneisen_parameter": null, "slope_cm-1_per_GPa": null, "kinetic_energy_and_motion": "O 93%"}, {"frequency_cm-1": 388, "symmetry": "Bu", "allowed_in": "infrared", "gruneisen_parameter": null, "slope_cm-1_per_GPa": null, "kinetic_energy_and_motion": "O 88%"}, {"frequency_cm-1": 403, "symmetry": "Ag", "allowed_in": "Raman", "gruneisen_parameter": null, "slope_cm-1_per_GPa": null, "kinetic_energy_and_motion": "O 98%"}, {"frequency_cm-1": 405, "symmetry": "Au", "allowed_in": "infrared", "gruneisen_parameter": null, "slope_cm-1_per_GPa": null, "kinetic_energy_and_motion": "O 91%"}, {"frequency_cm-1": 426, "symmetry": "Ag", "allowed_in": "Raman", "gruneisen_parameter": null, "slope_cm-1_per_GPa": null, "kinetic_energy_and_motion": "O 96%"}, {"frequency_cm-1": 436, "symmetry": "Bu", "allowed_in": "infrared", "gruneisen_parameter": null, "slope_cm-1_per_GPa": null, "kinetic_energy_and_motion": "O 97%"}, {"frequency_cm-1": 447, "symmetry": "Bu", "allowed_in": "infrared", "gruneisen_parameter": null, "slope_cm-1_per_GPa": null, "kinetic_energy_and_motion": "O 95%"}, {"frequency_cm-1": 463, "symmetry": "Bg", "allowed_in": "Raman", "gruneisen_parameter": null, "slope_cm-1_per_GPa": null, "kinetic_energy_and_motion": "O 96%"}, {"frequency_cm-1": 477, "symmetry": "Bu", "allowed_in": "infrared", "gruneisen_parameter": null, "slope_cm-1_per_GPa": null, "kinetic_energy_and_motion": "O 97%"}, {"frequency_cm-1": 483, "symmetry": "Ag", "allowed_in": "Raman", "gruneisen_parameter": null, "slope_cm-1_per_GPa": null, "kinetic_energy_and_motion": "O 98%"}, {"frequency_cm-1": 497, "symmetry": "Ag", "allowed_in": "Raman", "gruneisen_parameter": null, "slope_cm-1_per_GPa": null, "kinetic_energy_and_motion": "O 100%"}, {"frequency_cm-1": 515, "symmetry": "Bu", "allowed_in": "infrared", "gruneisen_parameter": null, "slope_cm-1_per_GPa": null, "kinetic_energy_and_motion": "O 94%"}, {"frequency_cm-1": 521, "symmetry": "Au", "allowed_in": "infrared", "gruneisen_parameter": null, "slope_cm-1_per_GPa": null, "kinetic_energy_and_motion": "O 93%; stretches Ir–O"}, {"frequency_cm-1": 546, "symmetry": "Ag", "allowed_in": "Raman", "gruneisen_parameter": null, "slope_cm-1_per_GPa": null, "kinetic_energy_and_motion": "O 100%"}, {"frequency_cm-1": 550, "symmetry": "Bu", "allowed_in": "infrared", "gruneisen_parameter": null, "slope_cm-1_per_GPa": null, "kinetic_energy_and_motion": "O 86%"}, {"frequency_cm-1": 587, "symmetry": "Bu", "allowed_in": "infrared", "gruneisen_parameter": null, "slope_cm-1_per_GPa": null, "kinetic_energy_and_motion": "O 97%"}, {"frequency_cm-1": 593, "symmetry": "Au", "allowed_in": "infrared", "gruneisen_parameter": null, "slope_cm-1_per_GPa": null, "kinetic_energy_and_motion": "O 90%; stretches Ir–O"}, {"frequency_cm-1": 597, "symmetry": "Bg", "allowed_in": "Raman", "gruneisen_parameter": null, "slope_cm-1_per_GPa": null, "kinetic_energy_and_motion": "O 100%; stretches Ir–O"}, {"frequency_cm-1": 637, "symmetry": "Bu", "allowed_in": "infrared", "gruneisen_parameter": null, "slope_cm-1_per_GPa": null, "kinetic_energy_and_motion": "O 93%; stretches Ir–O"}, {"frequency_cm-1": 648, "symmetry": "Ag", "allowed_in": "Raman", "gruneisen_parameter": null, "slope_cm-1_per_GPa": null, "kinetic_energy_and_motion": "O 100%; stretches Ir–O"}, {"frequency_cm-1": 682, "symmetry": "Bg", "allowed_in": "Raman", "gruneisen_parameter": null, "slope_cm-1_per_GPa": null, "kinetic_energy_and_motion": "O 100%; stretches Ir–O"}, {"frequency_cm-1": 700, "symmetry": "Au", "allowed_in": "infrared", "gruneisen_parameter": null, "slope_cm-1_per_GPa": null, "kinetic_energy_and_motion": "O 96%; stretches Ir–O"}, {"frequency_cm-1": 750, "symmetry": "Ag", "allowed_in": "Raman", "gruneisen_parameter": null, "slope_cm-1_per_GPa": null, "kinetic_energy_and_motion": "O 100%; stretches Ir–O"}, {"frequency_cm-1": 774, "symmetry": "Bg", "allowed_in": "Raman", "gruneisen_parameter": null, "slope_cm-1_per_GPa": null, "kinetic_energy_and_motion": "O 100%; stretches Ir–O"}], "bulk_modulus_GPa": 151, "percent_change_of_axes_for_1_percent_of_volume": {"a": 0.24, "b": 0.31, "c": 0.32}}, "ground_state": {"method": "r²SCAN", "program": "dft", "energy_above_hull_meV_per_atom": 11, "magnetic_order": "antiferromagnetic"}, "notes_on_the_results": {"notes": ["An imaginary frequency means that in r²SCAN the crystal would distort along that vibration. Moving the atoms along the vibration at 65i cm⁻¹ would lower the space group to P2_1.", "No shift counts as a value, since the structure is unstable as calculated.", "Its harmonic spectrum, by frozen waves, has a mode of 89i cm⁻¹ at q = (1/2, 0, 0), so the crystal may distort at 0 K, and all of this is for the undistorted structure.", "The remaining notes are on the crystal's structure and ground state.", "The crystal's relaxation began in space group Cmcm with 22 atoms in the primitive cell, and didn't keep that symmetry.", "The crystal lies 11 meV per atom above another structure of this formula, one from Alexandria in space group Cmcm.", "Against the structure on which the magnetic orders were first compared, the lowest one's relaxation strains the crystal by up to 1.5% and shifts atoms by up to 0.13 Å.", "Without a U, the gap in r²SCAN of a compound with moments on an open d shell can be several times too narrow.", "By the formula's charges, its Ir has four 5d electrons, and in an octahedron spin–orbit coupling usually leaves such an ion with no moment (J = 0). So the real crystal may well have no moments on Ir, and no order of them. In our tests K₂OsBr₆ and Ba₂YIrO₆ kept their moments even with the coupling, though both are really non-magnetic (Warzanowski et al., doi:10.1103/PhysRevB.108.125120, 2023; and Hammerath et al., arXiv:1707.06027, 2017)."]}, "run_times": {"this_property": ["r²SCAN relaxation in a fixed cell, 7 runs (44 atoms, 72 k-points, spin-polarised): from 92 s (4 steps) to 2.6 min (6 steps) on 16 vCPUs (AMD EPYC), summing to 15 min.", "r²SCAN finite-difference Γ-point phonons with their ground state, 3 runs (44 atoms, 72 k-points, spin-polarised): 70 to 72 min each on 16 vCPUs (AMD EPYC), summing to 3.5 h.", "Together these used 61 vCPU-hours."]}}